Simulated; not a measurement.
{"formula": "La2Pt4AgGe3", "space_group": "P-4m2", "property": "relaxed structure and formation energy", "method": {"name": "r²SCAN", "program": "our DFT code", "known_error": "On alloys and other crystals with few anions or none in our tests, it missed measured formation enthalpies by 0.05 eV per atom and volumes by 1.5% on average. Its competing phases and elements may have used any of our builds. Put on one zero, their energies agreed within 0.13 meV per atom in nine of ten, but about one magnetic run in fifty ended in another state."}, "notes": ["A learned potential took the relaxation's first steps, and DFT finished it. No distortion of lower symmetry was looked for, except any that an order of spins or orbitals brings, so the crystal may be unstable against one.", "The values with spin–orbit coupling rest on a further run, with no atom moved. All the others leave it out. In our tests on six compounds, our DFT code and VASP differed by 0.01 eV per atom on average in the coupling's effect on the formation energy.", "The hull is built from a list of measured and predicted phases of these elements, in the same method. Most of those were relaxed by a learned potential and then loosely by DFT, which in a few left the potential's cell as it was.", "In our tests the cohesive energies of 22 transition metals missed by 0.4 eV per atom on average, and a compound carries its elements' errors in proportion.", "The states at the Fermi level are averaged over about 0.1 eV.", "A label such as Pt1 counts that element's sites, in the structure's order.", "The formation energy is relative to double hcp La, fcc Pt, fcc Ag and diamond Ge.", "Our list of phases has no other structure of this formula, so none was compared."], "values": {"formation_energy_eV_per_atom": -0.908, "energy_above_hull_meV_per_atom": 53, "cohesive_energy_eV_per_atom": 5.42, "band_gap_eV": 0.0, "states_at_fermi_level_per_eV_per_atom": 0.44, "unenhanced_sommerfeld_coefficient_mJ_per_K2_per_mol_of_atoms": 1.03, "density_g_per_cm3": 11.57, "volume_Å3_per_atom": 19.87, "magnetic_order": "none", "formation_energy_with_spin_orbit_eV_per_atom": -0.887, "band_gap_with_spin_orbit_eV": 0.0, "states_at_fermi_level_with_spin_orbit_per_eV_per_atom": 0.47, "dimensions_of_bonding": 3, "is_polar": false, "nearest_neighbours_Å": {"Pt–Ge": 2.42, "Pt–Ag": 2.64, "La–Pt": 3.28}, "neighbours": {"La": "8 Pt (4 at 3.28 and 4 at 3.42 Å), 2 Ag at 3.36 Å and 6 Ge (2 at 3.36 and 4 at 3.38 Å) [1 more Ge at 3.90 Å]", "Pt1 and Pt2": "4 Ge at 2.54 Å, 4 Pt at 3.10 Å and 4 La at 3.42 Å", "Pt3": "3 Ge (1 at 2.42 and 2 at 2.64 Å), 2 Ag at 2.64 Å and 4 La at 3.28 Å", "Ag": "4 Pt at 2.64 Å, 4 Ge at 3.10 Å and 4 La at 3.36 Å [distorted cuboctahedron]", "Ge1": "4 Pt at 2.64 Å, 4 Ag at 3.10 Å and 4 La at 3.36 Å [distorted cuboctahedron]", "Ge2": "5 Pt (1 at 2.42 and 4 at 2.54 Å) and 4 La at 3.38 Å [1 more La at 3.90 Å]"}, "lowest_mixture_of_other_formulas": [{"formula": "LaPt2Ge2", "space_group": "P2_1/c", "share_of_atoms": 0.719, "formation_energy_eV_per_atom": -1.045, "structure_is_from": "the Materials Project"}, {"formula": "La7Pt16", "space_group": "I-42m", "share_of_atoms": 0.144, "formation_energy_eV_per_atom": -1.148, "structure_is_by_analogy": true}, {"formula": "Ag", "share_of_atoms": 0.1}, {"formula": "LaPtGe", "space_group": "I4_1md", "share_of_atoms": 0.037, "formation_energy_eV_per_atom": -1.206, "structure_is_from": "the Materials Project"}], "energy_above_that_mixture_meV_per_atom": 53}, "structure": {"cell": {"a": 4.383, "c": 10.341}, "sites": [["La", "2g", 0, 0.5, 0.2535], ["Pt", "1a", 0, 0, 0], ["Pt", "1b", 0.5, 0.5, 0], ["Pt", "2g", 0, 0.5, 0.6418], ["Ag", "1c", 0.5, 0.5, 0.5], ["Ge", "1d", 0, 0, 0.5], ["Ge", "2g", 0, 0.5, 0.8759]], "relaxed_in": "r²SCAN", "before_relaxation": {"source": "a calculated one from the Alexandria database", "space_group": "P-4m2", "cell": {"a": 4.41, "c": 10.42}, "sites": [["La", "2g", 0, 0.5, 0.2533], ["Pt", "1a", 0, 0, 0], ["Pt", "1b", 0.5, 0.5, 0], ["Pt", "2g", 0, 0.5, 0.6434], ["Ag", "1c", 0.5, 0.5, 0.5], ["Ge", "1d", 0, 0, 0.5], ["Ge", "2g", 0, 0.5, 0.8768]]}}, "notes_on_the_results": {"notes": ["No lower state came from starting with parallel or opposed spins."]}, "run_times": {"relaxation_and_ground_state": ["The learned potential PET-MAD, first guess at the structure, which DFT may not use (10 atoms): 13 s on 4 vCPUs (AMD EPYC).", "Our DFT code, r²SCAN single point, 9 runs (10 atoms): from 13 s (192 k-points, light settings) to 29 s (192 k-points, spin-polarised, light settings) on 4 vCPUs, summing to 3.4 min.", "Our DFT code, r²SCAN single point, 3 runs (20 atoms, spin-polarised, light settings): from 22 s (96 k-points) to 39 s (128 k-points) on 16 vCPUs (AMD EPYC), summing to 85 s.", "Our DFT code, r²SCAN relaxation (10 atoms, 196 k-points, 6 steps): 17 s on 16 vCPUs (AMD EPYC).", "Our DFT code, r²SCAN single point with band energies (10 atoms, 256 k-points, bands at 115 k-points): 17 s on 16 vCPUs (AMD EPYC).", "Our DFT code, r²SCAN single point with density of states (10 atoms, 147 k-points, 1,176-point k-mesh for the density of states): 15 s on 16 vCPUs (AMD EPYC).", "Our DFT code, r²SCAN+SOC single point with density of states (10 atoms, 147 k-points, 1,176-point k-mesh for the density of states): 36 s on 16 vCPUs (AMD EPYC).", "Together these used 60 vCPU-minutes."]}}